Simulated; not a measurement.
{"formula": "KPdPaSe3", "space_group": "Cmcm", "property": "refractive index and optical absorption", "method": {"name": "r²SCAN+rVV10 by independent particles, moved to HSE06's gap, without excitons, local fields, phonons or spin–orbit coupling", "program": "dft", "known_error": "In our tests on 54 crystals with direct gaps over 1.2 eV, it missed the refractive index measured below the gap by 3% on average, while Abbe numbers were about a quarter too high, and absorption near the edge was often only half the measured."}, "notes": ["If p, d or f levels of Pa form a band edge, spin–orbit coupling mixes them, which can brighten a weak or forbidden transition, though not one that parity forbids, and can shrink the spread between polarisations. r²SCAN+rVV10 misplaces the f levels of Pa, so the transitions from or to them are unreliable.", "The onsets share the error of HSE06's gap. In our three tests on gaps that end in an empty f level, HSE06 without spin–orbit coupling lay 0 to 1.1 eV above the measured optical gap.", "Coordinates of k are in the reciprocal axes of the conventional cell.", "The remaining notes are on the crystal's structure and ground state.", "Few compounds of Pa have been made, so a missing competing phase is likelier than usual.", "With spin–orbit coupling a gap in r²SCAN+rVV10 is usually too narrow, so it needn't be nearer the real one than the gap without."], "caution": "Some of these results are doubtful; see the notes after them.", "structure": {"cell": {"a": 4.096, "b": 14.359, "c": 10.42}, "sites": [["K", "4c", 0, 0.25, 0.25], ["Pd", "4c", 0, 0.5336, 0.25], ["Pa", "4a", 0, 0, 0], ["Se", "4c", 0, 0.9275, 0.25], ["Se", "8f", 0, 0.3685, 0.5481]], "relaxed_in": "r²SCAN+rVV10", "starting_structure": "a calculated one from the Alexandria database"}, "values": {"refractive_index_at_long_wavelengths": 2.86, "electronic_permittivity": 8.23, "refractive_index_at_589_nm": 3.88, "refractive_index_at_589_nm_by_polarisation": {"along a": 3.52, "along b": 2.86, "along c": 5.26}, "birefringence_at_long_wavelengths": 0.63, "birefringence_at_589_nm": 2.397, "abbe_number": null, "onset_of_direct_absorption_at_1_per_μm_eV": 1.74, "onset_above_band_gap_eV": 0.37, "onset_of_direct_absorption_at_10_per_μm_eV": 2.09, "direct_absorption_at_589_nm_per_μm": 12, "efficiency_of_an_ideal_solar_cell_0.5_μm_thick_by_direct_absorption_percent": 21.9}, "ground_state": {"method": "r²SCAN+rVV10", "program": "dft", "energy_above_hull_meV_per_atom": 0, "magnetic_order": "none"}, "notes_on_the_results": {"notes": ["Every transition is moved up by 0.75 eV, which makes the least direct gap 1.52 eV, as in HSE06. The band gap in HSE06 is 1.37 eV, and without phonons nothing is absorbed between the two.", "The transition across r²SCAN+rVV10's least direct gap, at the zone-boundary point k = (0, 1, 0), is forbidden or nearly so: its Kane energy 2|p|²/m is under 0.01 eV. The first transition at that point whose mean Kane energy is 1 eV or more lies 2.52 eV higher.", "Some polarisation reaches 1 per μm at 1.70 eV, and at 1.83 eV all of them do, a spread of 0.13 eV. By axis, it is first reached at 1.70 eV along a, 1.83 eV along b and 1.79 eV along c.", "Up to 9 eV, the mean ε₂, smoothed by 0.1 eV, has peaks of 9.0 at 2.3 eV, 7.0 at 4.5 eV and 6.5 at 8.7 eV.", "Light of 589 nm lies above the direct gap, so the index there is the real part of a complex one, which we haven't tested and which can change fast with the wavelength. The mean index doesn't rise from 656 nm to 486, where it is 3.32 and 2.72, so it has no Abbe number.", "The mean indices, the absorption, its onsets and the efficiency are from n and k averaged over the three principal polarisations, whose permittivities are the eigenvalues of the complex tensor. The electronic permittivity is the mean of those eigenvalues in the static limit, and so needn't be the mean index squared. At 589 nm the three polarisations have indices of 2.86, 3.52 and 5.26, and coefficients 4πk/λ of 3.0, 8.2 and 26 per μm. Where the polarisations differ much, a real film or powder can be far from their mean, depending on its grains' size and orientation.", "Sunlight (AM1.5G) offers 33.8 mA/cm² above the band gap of 1.37 eV, of which a film 500 nm thick on a mirror, with no reflection at its front, absorbs 22.2 by direct transitions. With only the radiative loss of a perfect absorber with that gap, a film's efficiency would be 21.9%.", "Spin–orbit coupling, which is left out, narrows the least direct gap by 0.16 eV, and may move the onsets by as much.", "The remaining notes are on the crystal's structure and ground state.", "At its size, the gap in r²SCAN+rVV10 is typically 20 to 40% too narrow, by our tests, and can be under half the real one."]}, "run_times": {"this_property": ["HSE06 single point with band energies (12 atoms, 81 k-points, bands at 5 k-points): 3.3 min on 16 vCPUs (AMD EPYC).", "r²SCAN+rVV10 single point with independent-particle optics (12 atoms, 120 k-points, 60-point k-mesh for the optics, 178 bands, k·p interpolation between the k-points): 1.8 min on 4 vCPUs (Intel Xeon).", "r²SCAN+rVV10 single point with independent-particle optics (12 atoms, 120 k-points, 1 k-point for the optics, 53 empty bands): 72 s on 4 vCPUs (Intel Xeon).", "Together these used 65 vCPU-minutes."]}}